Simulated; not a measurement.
{"formula": "AgRhSe2", "space_group": "P6_3/mmc", "property": "lattice thermal conductivity", "of": {"temperature_K": 300}, "method": {"name": "harmonic phonons by finite displacements in r²SCAN", "program": "Our DFT code for the forces and phonopy 4.13 for the interpolation, with our own scripts for the force constants and sums", "known_error": "In our tests of r²SCAN, 11 of 136 crystals with a measured structure had an imaginary mode, and in 7 crystals whose lowest mode was at 20i to 73i cm⁻¹, VASP's lay within 9 cm⁻¹ of it."}, "notes": ["The remaining notes are on the crystal's structure and ground state.", "r²SCAN puts Cu's and Ag's filled d levels too high, so such a compound's gap is typically 0.6 to 1.1 eV too narrow, and can close."], "caution": "Some of these results are doubtful; see the notes after them.", "values": {"conductivity_W_per_m_K": null}, "structure": {"cell": {"a": 3.704, "c": 15.034}, "sites": [["Ag", "2c", "1/3", "2/3", 0.25], ["Rh", "2a", 0, 0, 0], ["Se", "4f", "1/3", "2/3", 0.0842]], "relaxed_in": "r²SCAN", "starting_structure": "a calculated one from the Alexandria database"}, "ground_state": {"method": "r²SCAN", "program": "our DFT code", "energy_above_hull_meV_per_atom": 32, "magnetic_order": "none"}, "notes_on_the_results": {"notes": ["No conductivity was calculated, since the Boltzmann equation needs every phonon to be real.", "There are imaginary modes at 2 of the 4 wavevectors that were calculated. The lowest calculated mode is 35i cm⁻¹ at M. It has 97% of its kinetic energy on Ag, and moves the atoms mostly perpendicular to c. Ag moves furthest. So the crystal would distort at 0 K, unless zero-point motion prevents it. Heat can make such a structure stable, which harmonic phonons can't show."]}, "run_times": {"this_property": ["Our DFT code, r²SCAN single point (8 atoms, 576 k-points): 30 s on 4 vCPUs (Intel Xeon).", "Our DFT code, r²SCAN single point, 17 runs: from 43 s (8 atoms, 576 k-points) to 2.5 min (16 atoms, 288 k-points) on 16 vCPUs (Intel Xeon), summing to 24 min.", "Our DFT code, r²SCAN DFPT permittivity and Born charges with their ground state (8 atoms, 162 k-points, 784-point k-mesh for the density and further k-points of its own for the field's response): 59 s on 16 vCPUs (Intel Xeon).", "phonopy, phonon spectrum and thermal properties from given force constants (8 atoms): 2 s on 4 vCPUs (Intel Xeon).", "phonopy, phonon density of states from given force constants (8 atoms): 2 s on 4 vCPUs (Intel Xeon).", "Together these used 6.7 vCPU-hours."]}}